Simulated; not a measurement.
{"formula": "Ag2BeGeS4", "space_group": "I-4", "property": "point defect", "of": {"defect": "Ge vacancy"}, "method": {"name": "HSE06 supercell at one k-point, with the atoms held where r²SCAN left them after a search in PBEsol, and corrected for its size", "program": "VASP 6.6.1, with our DFT code for the band gap and the permittivities, and pydefect 0.10.1 for the correction", "known_error": "This sort of defect wasn't checked systematically, but donors' levels deeper than 0.1 eV were 0.3 eV from measured ones on average, and anion vacancies' 0.5 eV."}, "notes": ["Charges from +2 to −4 were calculated, in a supercell of 48 atoms whose images lie 10.2 Å apart. There, at one mean-value k-point, away from Γ, VASP relaxed 43 defect structures with PBEsol, and then, with r²SCAN, the best at each charge that the defect held. A relaxation stops, often at its first step in the second functional, once it is predicted to gain under 4 meV more in the first or 8 meV in the second, and that gain is counted. One that runs out of steps may have up to 50 meV left. The size correction (after Kumagai and Oba) uses a static permittivity of 8.9 to 9.1 by axis.", "At a charge of −2 or above, the vacancy's holes can bond the anions around it in many ways. So further starting structures brought those anions together, or moved one towards the empty site. The most promising new structures, if any, were also relaxed in r²SCAN, and count where it finds them clearly lower. A still lower one isn't ruled out.", "Only the nearest neighbours are listed, so longer bonds may be left out.", "The remaining notes are on the crystal's structure and ground state.", "r²SCAN puts Cu's and Ag's filled d levels too high, so such a compound's gap is typically 0.6 to 1.1 eV too narrow, and can close."], "caution": "Some of these results are doubtful; see the notes after them.", "structure": {"cell": {"a": 5.67, "c": 9.837}, "sites": [["Ag", "2a", 0, 0, 0], ["Ag", "2c", 0, 0.5, 0.25], ["Be", "2b", 0, 0, 0.5], ["Ge", "2d", 0, 0.5, 0.75], ["S", "8g", 0.194, 0.2426, 0.6193]], "relaxed_in": "r²SCAN", "starting_structure": "a calculated one, made by putting other elements into a structure from the Materials Project or the Crystallography Open Database and relaxing it with the learned potential PET-OMat"}, "values": {"host_band_gap_eV": 2.66, "stable_charges": null, "transition_levels": [{"charges": "+2/0", "above_valence_band_eV": 0.97, "below_conduction_band_eV": 1.69}, {"charges": "0/-2", "above_valence_band_eV": null, "below_conduction_band_eV": null}, {"charges": "-2/-4", "above_valence_band_eV": null, "below_conduction_band_eV": null}]}, "ground_state": {"method": "r²SCAN", "program": "our DFT code", "energy_above_hull_meV_per_atom": 0, "magnetic_order": "none"}, "notes_on_the_results": {"notes": ["VASP then ran HSE06 on eight of the defect's structures and on the perfect cell, with the atoms held. Those are the states that were stable in r²SCAN or might become so, and the hybrid hasn't tested any other charge. The valence-band top is the perfect cell's highest level, moved by r²SCAN's step from its k-point to the true top, and the gap of 2.7 eV is HSE06's by our DFT code.", "A hybrid can put a charge's structures and spins in another order than r²SCAN does, and tends to favour bonds between anions. So any other one that r²SCAN had relaxed was to be repeated too, if by r²SCAN's differences of energy it would come within 0.2 eV of being stable in HSE06, or within 0.8 eV where it has more such bonds than r²SCAN's choice. That added one run, at a charge of +1, but that changes none of the stable states.", "The level (+2/0) lies 0.97 eV above the valence-band top and 1.69 eV below the conduction-band bottom. It takes more than one electron at once (negative U), and there the charge +1 lies 0.24 eV higher.", "At a charge of −4, its 4 nearest S (at first 2.23 Å away) move about 0.05 Å inwards. At a charge of −2, one Ag atom nearby moves 2.2 Å towards the site, and then has 4 S at 2.52 to 2.61 Å, 1 Ag at 2.87 Å and 1 Be at 3.06 Å, and two S have formed a bond of 2.11 Å. At a charge of 0, one S atom nearby moves 1.8 Å towards the site, and then has 2 S at 2.08 to 2.13 Å. At a charge of +2, one S atom nearby moves 1.8 Å towards the site, and then has 2 S at 2.03 to 2.07 Å, while one other S atom moves 1.7 Å towards the site, and 4 atoms have between them formed 3 S–S bonds of 2.03 to 2.09 Å.", "The study in r²SCAN has these doubts, which the hybrid hasn't tested. With the Fermi level at the conduction-band bottom, Be on Ge's site and a distant vacancy of Be together cost 3.5 eV less, so there this vacancy may turn into such a pair.", "HSE06 often makes so wide a gap too narrow, by a few tenths of an eV or, in the widest, by over 2 eV, so levels may lie further from one edge or both than is given, and one just inside the true gap may be missed.", "Separate calculations, on this crystal or similar ones, suggest that, at a charge of −2, −3 or −4, the vacancy may have a lower structure than this search found, in which an atom of another element has left its own site for the empty one. So the values that this is estimated to change most aren't given, and others may be off by some tenths of an eV. The other values and notes are for the structures that were found, which may persist behind a barrier that wasn't calculated."]}, "run_times": {"this_property": ["Our DFT code, r²SCAN single point (8 atoms, 4×4×4 k-mesh): 5 s on 4 vCPUs (AMD EPYC).", "Our DFT code, HSE06 single point with band energies (8 atoms, 4×4×4 k-mesh, bands at 2 k-points): 28 s on 16 vCPUs (AMD EPYC).", "Our DFT code, r²SCAN single point with band energies (8 atoms, 5×5×5 k-mesh, bands at 4 k-points): 7 s on 4 vCPUs (AMD EPYC).", "Our DFT code, r²SCAN DFPT Γ-point phonons, permittivity and Born charges with their ground state (8 atoms, 5×5×5 k-mesh, further k-points of its own for the field's response): 27 s on 16 vCPUs (AMD EPYC).", "pydefect, finite-size charge corrections, 54 runs: 2 to 4 s each on 4 vCPUs, summing to 2.3 min.", "Its runs, timed or not, include those on the perfect crystal, and the semilocal search for the defect's structures."]}}